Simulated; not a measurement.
{"formula": "LaPd3Au9", "space_group": "C2/m", "property": "plasma frequency and Fermi velocity", "method": {"name": "r²SCAN", "program": "The DFT code and BoltzTraP2 26.3.1", "known_error": "In our tests on 28 metals, its plasma frequencies missed the measured ones by 13% in the median and were mostly too high, most of all in the magnets Fe and FeSn, at 1.7 and 2.6 times the measured."}, "notes": ["BoltzTraP2 interpolated the bands from 5654 irreducible k-points. The sums over the Fermi surface are at 300 K, without spin–orbit coupling. The plasma frequency is Drude's, unscreened. All electrons are taken to have one mean free path λ, which isn't calculated. Correlations that make electrons heavier are left out."], "values": {"plasma_frequency_eV": 4.22, "rms_fermi_velocity_1e5_m_per_s": 6.44, "resistivity_times_mean_free_path_1e-16_ohm_m2": 18.6, "lowest_plasma_frequency_eV": 3.56, "highest_plasma_frequency_eV": 4.61, "resistivity_times_mean_free_path_along_best_axis_1e-16_ohm_m2": 15.8, "resistivity_times_mean_free_path_along_worst_axis_1e-16_ohm_m2": 25.4}, "structure": {"cell": {"a": 5.658, "b": 13.028, "c": 7.104, "beta": 112.37}, "sites": [["La", "2a", 0, 0, 0], ["Pd", "2c", 0, 0, 0.5], ["Pd", "4e", 0.25, 0.25, 0], ["Au", "2d", 0, 0.5, 0.5], ["Au", "8j", 0.1087, 0.3909, 0.2155], ["Au", "8j", 0.1556, 0.1729, 0.3389]], "relaxed_in": "r²SCAN", "starting_structure": "a calculated one from the Alexandria database"}, "ground_state": {"method": "r²SCAN", "program": "dft", "energy_above_hull_meV_per_atom": 19, "magnetic_order": "none"}, "notes_on_the_results": {"notes": ["The plasma frequency is 4.61 eV at 2° from the normal to the ab plane, 4.43 along b and 3.56 at 2° from a, with a root mean square of 4.22. On their own k-mesh, these sums have 0.31 states per eV and atom at the Fermi level.", "The resistivity times λ is 15.8 × 10⁻¹⁶ Ω m² at 2° from the normal to the ab plane, 17.2 along b and 25.4 at 2° from a, with a harmonic mean of 18.6."]}, "run_times": {"this_property": ["r²SCAN single point with band energies, 18 runs (13 atoms, 240 k-points): from 33 s (bands at 114 k-points) to 2.1 min (bands at 707 k-points) on 16 vCPUs (Intel Xeon), summing to 21 min.", "BoltzTraP2, band interpolation and Boltzmann transport, 4 runs (13 atoms, 6 bands): from 5 s (114 irreducible k-points) to 23 s (1,958 irreducible k-points) on 4 vCPUs (AMD EPYC), summing to 40 s.", "BoltzTraP2, band interpolation and Boltzmann transport (13 atoms, 6 bands, 5,654 irreducible k-points): 74 s on 32 vCPUs (AMD EPYC).", "Together these used 6.3 vCPU-hours."]}}